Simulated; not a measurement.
{"material": "amorphous Ti₀.₆B₀.₄O₁.₈ on GaN", "family": "amorphous insulators on GaN and silicon carbide", "design": {"channel": "GaN", "host": "Ti", "guest": "B", "share": 0.4, "nitrogen": 0}, "what": "one cell of amorphous Ti₀.₆B₀.₄O₁.₈", "formula": "Ti24B16O72", "method": "Quenched from the melt with the learned potential PET-MAD, which also gave the vibrations, and relaxed with its cell in r²SCAN (our DFT code). The gap with vibrations is from one snapshot, so its difference from the gap at rest is noisy. A gap is at Γ. It passes over one filled level for every 20 anions, and up to as many empty ones that are spread over fewer than ten atoms. The optical permittivity is from r²SCAN in VASP.", "check_against_measurements": {"summary": "Barriers for holes were compared with 18 photoemission values from three groups, mostly of simple oxides on GaN. A change of insulator within one group's values was 0.63 eV off, against 1.03 eV for predicting no change, but among the metal oxides alone it was hardly better than predicting no change. Barriers for electrons failed the same check (1.6 eV off, no better than no change), and oxynitrides, the interface's own dipole and the other properties are unchecked.", "properties": {"barrier for holes": {"bar": "missed, with an error in a change of 0.63 eV, where 0.5 was allowed and predicting no change gives 1.03", "least_change_taken_as_resolved": "0.65 eV"}}, "failed": {"barrier for electrons": "an error in a change of 1.63 eV, against a bar of 0.50 and 1.60 for predicting no change"}}, "known_limit": "Against 12 measured cases on GaN and SiC, ten of this method's conduction edges were within about 0.8 eV, as often high as low. MgO's was about 3 eV too low, and that of an oxide of Al and Ti 1.5 eV too high. So a change in the barrier for electrons between insulators was no better than predicting none.", "caveats": ["By our own rule, a cell is partly crystallised if its cations' strongest Bragg peak is over half a perfect crystal's. Glassy ones have 0.15 to 0.4 of it, and some lie between.", "The hybrid's gaps of these glasses can miss those of real films by about 2 eV either way. Silica's is 9.9 eV against a measured 8.9 (Afanas'ev and Stesmans, 2000), and MgO's barriers on GaN are 2.3 eV for holes and 0.1 for electrons, against a measured 1.2 and 2.8 (Supardan and colleagues, 2019)."], "quench_ps": 15.3, "partly_crystallised": false, "density_g_cm3": 2.511, "optical_permittivity_zz": 3.373, "gap_ev": {"r2scan": 3.592, "hse06": 4.868, "dielectric_dependent_pbe0": 6.115, "dielectric_dependent_pbe0_with_vibrations": 5.79}, "cations": {"B": {"anions_around": 3.062, "median_bond_angstrom": 1.37}, "Ti": {"anions_around": 4.958, "median_bond_angstrom": 1.847}}, "largest_force_left_ev_angstrom": 0.053, "structure_from_learned_potential": {"lattice_angstrom": [[11.818, 0.0, 0.0], [0.0, 11.818, 0.0], [0.0, 0.0, 11.818]], "sites_fractional": [["O", 0.1291, 0.0898, 0.6056], ["B", 0.8195, 0.1902, 0.6104], ["B", 0.7265, 0.0355, 0.477], ["B", 0.9488, 0.2645, 0.9204], ["Ti", 0.7112, 0.8048, 0.5605], ["O", 0.8229, 0.926, 0.2261], ["O", 0.4857, 0.4562, 0.246], ["O", 0.6714, 0.9516, 0.537], ["Ti", 0.7929, 0.7845, 0.8241], ["O", 0.2312, 0.7374, 0.8832], ["O", 0.424, 0.5878, 0.4318], ["Ti", 0.2272, 0.5825, 0.8709], ["B", 0.1571, 0.5702, 0.1114], ["O", 0.2607, 0.9619, 0.4595], ["O", 0.0212, 0.7772, 0.3519], ["O", 0.9964, 0.041, 0.8495], ["O", 0.4676, 0.1041, 0.4477], ["O", 0.6039, 0.5668, 0.7846], ["O", 0.4407, 0.0009, 0.0699], ["B", 0.5924, 0.5545, 0.6725], ["Ti", 0.3989, 0.4026, 0.3581], ["Ti", 0.9901, 0.0419, 0.5488], ["B", 0.803, 0.5308, 0.3519], ["B", 0.2688, 0.1882, 0.883], ["O", 0.8594, 0.7742, 0.5231], ["O", 0.8292, 0.9312, 0.8502], ["Ti", 0.625, 0.4549, 0.1895], ["O", 0.1738, 0.9051, 0.7836], ["O", 0.8664, 0.1581, 0.1853], ["B", 0.9133, 0.3932, 0.7577], ["O", 0.1667, 0.5329, 0.0029], ["Ti", 0.5054, 0.5072, 0.8888], ["O", 0.0304, 0.6476, 0.5661], ["O", 0.6633, 0.0724, 0.1361], ["O", 0.3722, 0.2366, 0.8882], ["O", 0.1379, 0.3503, 0.6039], ["Ti", 0.6752, 0.9648, 0.243], ["O", 0.741, 0.7266, 0.9527], ["Ti", 0.0818, 0.0689, 0.9803], ["O", 0.7991, 0.396, 0.7691], ["Ti", 0.9763, 0.7804, 0.6239], ["O", 0.135, 0.4951, 0.1945], ["Ti", 0.4062, 0.9757, 0.5014], ["Ti", 0.8046, 0.4381, 0.5879], ["O", 0.4576, 0.1986, 0.0967], ["O", 0.6905, 0.3182, 0.144], ["O", 0.9846, 0.3232, 0.8198], ["O", 0.6815, 0.5247, 0.606], ["Ti", 0.2211, 0.8243, 0.1137], ["Ti", 0.9348, 0.0337, 0.2372], ["O", 0.1575, 0.8944, 0.9822], ["O", 0.7145, 0.4693, 0.3177], ["O", 0.5803, 0.8592, 0.3157], ["O", 0.9275, 0.7355, 0.7634], ["O", 0.2287, 0.1144, 0.9632], ["Ti", 0.0977, 0.2291, 0.682], ["O", 0.9498, 0.4512, 0.664], ["O", 0.169, 0.6838, 0.1351], ["O", 0.6909, 0.7763, 0.7079], ["O", 0.9302, 0.9517, 0.6779], ["O", 0.5204, 0.4164, 0.0199], ["O", 0.8148, 0.092, 0.5298], ["O", 0.4752, 0.4092, 0.4959], ["O", 0.6605, 0.5941, 0.1365], ["O", 0.5729, 0.3457, 0.8242], ["O", 0.3736, 0.8157, 0.0999], ["O", 0.4903, 0.5734, 0.6188], ["B", 0.4455, 0.1469, 0.3422], ["Ti", 0.7069, 0.2686, 0.8259], ["Ti", 0.1187, 0.5094, 0.6126], ["O", 0.8603, 0.6142, 0.295], ["O", 0.2342, 0.7407, 0.3972], ["O", 0.0781, 0.533, 0.384], ["O", 0.0319, 0.0214, 0.1195], ["O", 0.7878, 0.2943, 0.5542], ["O", 0.8362, 0.2582, 0.9454], ["B", 0.4687, 0.5213, 0.5163], ["Ti", 0.5015, 0.2695, 0.9664], ["Ti", 0.6196, 0.7062, 0.0444], ["Ti", 0.2245, 0.9293, 0.6386], ["O", 0.2488, 0.437, 0.3473], ["O", 0.9461, 0.1845, 0.6295], ["O", 0.0009, 0.0263, 0.3903], ["O", 0.7545, 0.1767, 0.713], ["O", 0.1891, 0.9042, 0.2384], ["O", 0.0799, 0.8847, 0.5504], ["O", 0.2479, 0.5674, 0.5664], ["O", 0.2816, 0.7895, 0.6213], ["O", 0.3658, 0.9977, 0.6452], ["O", 0.6264, 0.7279, 0.4607], ["B", 0.1557, 0.4902, 0.3089], ["B", 0.9184, 0.9785, 0.7932], ["B", 0.4627, 0.8893, 0.0905], ["Ti", 0.7465, 0.1944, 0.087], ["O", 0.6415, 0.1889, 0.9494], ["O", 0.36, 0.5122, 0.8456], ["O", 0.1997, 0.2135, 0.7919], ["O", 0.4595, 0.0716, 0.2539], ["O", 0.1322, 0.5405, 0.7607], ["O", 0.4507, 0.8218, 0.4669], ["B", 0.1882, 0.8443, 0.8798], ["B", 0.4541, 0.0933, 0.1385], ["O", 0.4062, 0.2525, 0.3287], ["O", 0.8544, 0.5155, 0.4588], ["B", 0.5514, 0.8013, 0.4084], ["Ti", 0.9706, 0.6443, 0.4023], ["Ti", 0.1468, 0.8663, 0.382], ["Ti", 0.3238, 0.6909, 0.5061], ["O", 0.5088, 0.6427, 0.9683], ["O", 0.028, 0.2159, 0.9843], ["O", 0.7026, 0.0556, 0.3678], ["O", 0.5725, 0.8506, 0.0961]]}, "structure_after_r2scan": {"lattice_angstrom": [[12.01, 0.021, -0.042], [0.021, 11.498, -0.094], [-0.042, -0.094, 11.847]], "sites_fractional": [["O", 0.125, 0.0864, 0.6114], ["B", 0.8216, 0.1854, 0.6127], ["B", 0.7224, 0.0396, 0.4784], ["B", 0.9443, 0.2702, 0.9263], ["Ti", 0.7021, 0.825, 0.5854], ["O", 0.8204, 0.9236, 0.2243], ["O", 0.4754, 0.4559, 0.2424], ["O", 0.659, 0.9702, 0.5459], ["Ti", 0.8103, 0.7979, 0.8378], ["O", 0.2465, 0.7472, 0.8922], ["O", 0.4197, 0.5768, 0.4425], ["Ti", 0.2421, 0.5901, 0.8615], ["B", 0.1759, 0.5636, 0.0974], ["O", 0.2472, 0.9612, 0.4561], ["O", 0.0089, 0.774, 0.3484], ["O", 0.0154, 0.0742, 0.8355], ["O", 0.4605, 0.0979, 0.4423], ["O", 0.6173, 0.5722, 0.7802], ["O", 0.4472, 0.0016, 0.0619], ["B", 0.6005, 0.5488, 0.6698], ["Ti", 0.3931, 0.3945, 0.3528], ["Ti", 0.9878, 0.0397, 0.5471], ["B", 0.792, 0.525, 0.3475], ["B", 0.2706, 0.1959, 0.8966], ["O", 0.8429, 0.7934, 0.5334], ["O", 0.873, 0.9394, 0.8727], ["Ti", 0.6141, 0.4546, 0.1879], ["O", 0.1684, 0.9004, 0.7805], ["O", 0.8634, 0.1616, 0.19], ["B", 0.9082, 0.3949, 0.7615], ["O", 0.1886, 0.5286, 0.9878], ["Ti", 0.5165, 0.5129, 0.8811], ["O", 0.0137, 0.6373, 0.5501], ["O", 0.6651, 0.068, 0.1351], ["O", 0.3757, 0.2381, 0.8955], ["O", 0.1269, 0.3456, 0.6236], ["Ti", 0.674, 0.9587, 0.2464], ["O", 0.7564, 0.7374, 0.9642], ["Ti", 0.0831, 0.0845, 0.9857], ["O", 0.7967, 0.3949, 0.7724], ["Ti", 0.9659, 0.7755, 0.6185], ["O", 0.1743, 0.4802, 0.176], ["Ti", 0.3905, 0.9734, 0.4961], ["Ti", 0.8077, 0.4381, 0.5827], ["O", 0.4729, 0.2033, 0.0996], ["O", 0.6881, 0.3197, 0.1412], ["O", 0.98, 0.3266, 0.8255], ["O", 0.6897, 0.5311, 0.6005], ["Ti", 0.2206, 0.8248, 0.1084], ["Ti", 0.9315, 0.0331, 0.2353], ["O", 0.1581, 0.9053, 0.9801], ["O", 0.6973, 0.47, 0.3208], ["O", 0.604, 0.8428, 0.3336], ["O", 0.9259, 0.7299, 0.7591], ["O", 0.2285, 0.1313, 0.9836], ["Ti", 0.0919, 0.2196, 0.702], ["O", 0.9437, 0.4567, 0.6702], ["O", 0.1676, 0.68, 0.1244], ["O", 0.6979, 0.8149, 0.7368], ["O", 0.9372, 0.9549, 0.6842], ["O", 0.524, 0.4253, 0.017], ["O", 0.8191, 0.0858, 0.5275], ["O", 0.4716, 0.3893, 0.4887], ["O", 0.6593, 0.5931, 0.135], ["O", 0.5774, 0.3478, 0.8241], ["O", 0.3719, 0.8192, 0.1066], ["O", 0.4954, 0.5452, 0.6251], ["B", 0.4459, 0.1383, 0.3355], ["Ti", 0.7088, 0.2638, 0.8255], ["Ti", 0.1085, 0.5068, 0.6185], ["O", 0.8453, 0.6108, 0.2909], ["O", 0.2221, 0.7355, 0.3866], ["O", 0.0712, 0.5253, 0.3411], ["O", 0.0246, 0.0253, 0.1149], ["O", 0.7832, 0.2898, 0.5577], ["O", 0.8336, 0.2555, 0.946], ["B", 0.4668, 0.5028, 0.5202], ["Ti", 0.5069, 0.2726, 0.9665], ["Ti", 0.6303, 0.712, 0.046], ["Ti", 0.2156, 0.927, 0.636], ["O", 0.2437, 0.427, 0.3532], ["O", 0.9451, 0.1853, 0.6297], ["O", 0.0022, 0.0218, 0.3869], ["O", 0.7589, 0.1673, 0.7143], ["O", 0.177, 0.9023, 0.2319], ["O", 0.0719, 0.8794, 0.5466], ["O", 0.2293, 0.5596, 0.5522], ["O", 0.2753, 0.7822, 0.6129], ["O", 0.3544, 0.9936, 0.6423], ["O", 0.6079, 0.736, 0.5039], ["B", 0.1641, 0.4791, 0.2911], ["B", 0.9412, 0.9918, 0.7965], ["B", 0.4626, 0.8889, 0.0946], ["Ti", 0.7457, 0.1908, 0.0875], ["O", 0.6424, 0.1846, 0.9471], ["O", 0.3741, 0.5209, 0.8333], ["O", 0.202, 0.2168, 0.8053], ["O", 0.4771, 0.064, 0.2482], ["O", 0.1354, 0.5607, 0.758], ["O", 0.4398, 0.8231, 0.4497], ["B", 0.1914, 0.8509, 0.8805], ["B", 0.4691, 0.0931, 0.1337], ["O", 0.3965, 0.2412, 0.3172], ["O", 0.8548, 0.4992, 0.4461], ["B", 0.5508, 0.7994, 0.4228], ["Ti", 0.9687, 0.6296, 0.3846], ["Ti", 0.1328, 0.8647, 0.3754], ["Ti", 0.3092, 0.6827, 0.4961], ["O", 0.5236, 0.6542, 0.9607], ["O", 0.0231, 0.2319, 0.9973], ["O", 0.6997, 0.0569, 0.369], ["O", 0.5702, 0.8491, 0.1134]]}, "run_times": ["r²SCAN and HSE06 on the channel's crystal in our DFT code (4 atoms): 11 s on 16 vCPUs (Intel Xeon).", "melt, quench and vibrations of the glass with PET-MAD, 6 runs (112 atoms): 1,179 to 2,327 s each on 4 vCPUs (AMD EPYC, Intel Xeon).", "r²SCAN relaxation of the glass in our DFT code, 6 runs (112 atoms): 218 to 705 s each on 16 vCPUs (AMD EPYC, Intel Xeon).", "levels of the glass in our DFT code, once with HSE06 and twice with dielectric-dependent PBE0, 6 runs (112 atoms): 315 to 599 s each on 16 vCPUs (AMD EPYC).", "melt and quench of the insulator on the channel with PET-MAD, 10 runs (289 atoms): 810 to 5,289 s each on 16 vCPUs (AMD EPYC, Intel Xeon).", "r²SCAN relaxation of the stack in our DFT code, 10 runs (379 atoms): 434 to 1,905 s each on 16 vCPUs (Intel Xeon)."]}